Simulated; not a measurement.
{"series": "Wet etching by HCl, with 3 further water molecules: MH–H with two M′H₃ groups", "what_changes": "the elements M and M′", "about": "These values are gathered from the members' own records, and the series may have further members that aren't given here. A pair of members is compared in the methods that have both. The methods disagree on it if two put it in opposite orders, each by more than any stated margin, and it's otherwise too close to tell if one is within that margin. Signs are counted likewise. A percentage is null where the mean size is within the margin. Agreement between methods doesn't show that they're right.", "quantities": [{"quantity": "the free-energy barrier at 25 °C, in kJ/mol, as the largest rise from the separate reactants, their complex or an intermediate", "methods_and_checks": ["Each cluster is a free molecule, whose name gives the bond that breaks after a dash, or as atoms 1 and 2 of its SMILES, and one step's rate isn't a film's etch rate. The functionals' values are def2-TZVPD single points by PySCF 2.15.1, in SMD water unless another continuum is named, on B3LYP-D4's structures, which a learned potential proposed, and with B3LYP-D4's vibrations. Any CCSD(T) is Psi4 1.11's DLPNO, with MP2's correction to the basis limit and ωB97M-V's solvation. The separate reactants are the cluster alone, and the etchant with its waters, each at 1 mol/L but for water, which is pure. Every method's barrier is along the path whose top is the lowest found by ωB97M-V, though it may start from a minimum beside that path, and every method's highest free energy is on that same path, which needn't be the lowest by the other methods. These calculations missed their check against measurements. ωB97M-V's barriers are 13 kJ/mol (17%) off on average for molecules in water, and order 49 of 53 clearly different pairs rightly, but its differences are about as far off as the measured ones are large. Against films' etch rates it's 27 kJ/mol (30%) off for Si, Ge and their compounds, and 44 (54%) too low for metals' oxides. It orders only 24 of 35 clear pairs of films rightly, and wrongly makes nitride faster than silica in dilute HF, and Ge slower than Si in H₂O₂.", "The etchant's parts start together, and the cost of bringing them together from a dilute bath is left out."], "members": [{"member": "SiH(SiH₃)₂–H", "note": "Direct. Its zero leaves out the coming together of Cl⁻ and H₃O⁺ from a dilute bath, whose free energy is +22 kJ/mol by ωB97M-V at 1 mol/L, from three waters round each.", "ωB97M-V": 106.0, "PBE0-D3(BJ)": 101.0, "r²SCAN-D4": 97.8, "LC-ωPBE-D3(BJ)": 105.3, "CCSD(T)": 112.2, "ωB97M-V in C-PCM": 107.8}, {"member": "GeH(GeH₃)₂–H", "note": "Direct. Its zero leaves out the coming together of Cl⁻ and H₃O⁺ from a dilute bath, whose free energy is +22 kJ/mol by ωB97M-V at 1 mol/L, from three waters round each.", "ωB97M-V": 115.9, "PBE0-D3(BJ)": 112.7, "r²SCAN-D4": 108.2, "LC-ωPBE-D3(BJ)": 119.8, "ωB97M-V in C-PCM": 121.3}], "agreement": {"margin": 4.0, "all methods": {"on_each_member's_sign": {"agree": 2, "disagree": 0}, "on_each_pair's_order": {"agree": 1, "disagree": 0}}, "PBE0-D3(BJ) against ωB97M-V": {"on_each_member's_sign": {"agree": 2, "disagree": 0}, "on_each_pair's_order": {"agree": 1, "disagree": 0}, "mean_difference": -4.1, "mean_absolute_difference_as_percent_of_the_mean_size": 3.7, "mean_absolute_difference_in_changes_between_members_as_percent_of_their_mean_size": 18.2}, "r²SCAN-D4 against ωB97M-V": {"on_each_member's_sign": {"agree": 2, "disagree": 0}, "on_each_pair's_order": {"agree": 1, "disagree": 0}, "mean_difference": -7.95, "mean_absolute_difference_as_percent_of_the_mean_size": 7.2, "mean_absolute_difference_in_changes_between_members_as_percent_of_their_mean_size": 5.1}, "LC-ωPBE-D3(BJ) against ωB97M-V": {"on_each_member's_sign": {"agree": 2, "disagree": 0}, "on_each_pair's_order": {"agree": 1, "disagree": 0}, "mean_difference": 1.6, "mean_absolute_difference_as_percent_of_the_mean_size": 2.1, "mean_absolute_difference_in_changes_between_members_as_percent_of_their_mean_size": 46.5}, "ωB97M-V in C-PCM against ωB97M-V": {"on_each_member's_sign": {"agree": 2, "disagree": 0}, "on_each_pair's_order": {"agree": 1, "disagree": 0}, "mean_difference": 3.6, "mean_absolute_difference_as_percent_of_the_mean_size": 3.2, "mean_absolute_difference_in_changes_between_members_as_percent_of_their_mean_size": 36.4}}}, {"quantity": "the path's highest free energy above the separate reactants at 25 °C, in kJ/mol", "methods_and_checks": ["Each cluster is a free molecule, whose name gives the bond that breaks after a dash, or as atoms 1 and 2 of its SMILES, and one step's rate isn't a film's etch rate. The functionals' values are def2-TZVPD single points by PySCF 2.15.1, in SMD water unless another continuum is named, on B3LYP-D4's structures, which a learned potential proposed, and with B3LYP-D4's vibrations. Any CCSD(T) is Psi4 1.11's DLPNO, with MP2's correction to the basis limit and ωB97M-V's solvation. The separate reactants are the cluster alone, and the etchant with its waters, each at 1 mol/L but for water, which is pure. Every method's barrier is along the path whose top is the lowest found by ωB97M-V, though it may start from a minimum beside that path, and every method's highest free energy is on that same path, which needn't be the lowest by the other methods. These calculations missed their check against measurements. ωB97M-V's barriers are 13 kJ/mol (17%) off on average for molecules in water, and order 49 of 53 clearly different pairs rightly, but its differences are about as far off as the measured ones are large. Against films' etch rates it's 27 kJ/mol (30%) off for Si, Ge and their compounds, and 44 (54%) too low for metals' oxides. It orders only 24 of 35 clear pairs of films rightly, and wrongly makes nitride faster than silica in dilute HF, and Ge slower than Si in H₂O₂.", "The etchant's parts start together, and the cost of bringing them together from a dilute bath is left out."], "members": [{"member": "SiH(SiH₃)₂–H", "ωB97M-V": 106.0, "PBE0-D3(BJ)": 101.0, "r²SCAN-D4": 97.8, "LC-ωPBE-D3(BJ)": 105.3, "CCSD(T)": 112.2, "ωB97M-V in C-PCM": 107.8}, {"member": "GeH(GeH₃)₂–H", "ωB97M-V": 115.9, "PBE0-D3(BJ)": 112.7, "r²SCAN-D4": 108.2, "LC-ωPBE-D3(BJ)": 119.8, "ωB97M-V in C-PCM": 121.3}], "agreement": {"margin": 4.0, "all methods": {"on_each_member's_sign": {"agree": 2, "disagree": 0}, "on_each_pair's_order": {"agree": 1, "disagree": 0}}, "PBE0-D3(BJ) against ωB97M-V": {"on_each_member's_sign": {"agree": 2, "disagree": 0}, "on_each_pair's_order": {"agree": 1, "disagree": 0}, "mean_difference": -4.1, "mean_absolute_difference_as_percent_of_the_mean_size": 3.7, "mean_absolute_difference_in_changes_between_members_as_percent_of_their_mean_size": 18.2}, "r²SCAN-D4 against ωB97M-V": {"on_each_member's_sign": {"agree": 2, "disagree": 0}, "on_each_pair's_order": {"agree": 1, "disagree": 0}, "mean_difference": -7.95, "mean_absolute_difference_as_percent_of_the_mean_size": 7.2, "mean_absolute_difference_in_changes_between_members_as_percent_of_their_mean_size": 5.1}, "LC-ωPBE-D3(BJ) against ωB97M-V": {"on_each_member's_sign": {"agree": 2, "disagree": 0}, "on_each_pair's_order": {"agree": 1, "disagree": 0}, "mean_difference": 1.6, "mean_absolute_difference_as_percent_of_the_mean_size": 2.1, "mean_absolute_difference_in_changes_between_members_as_percent_of_their_mean_size": 46.5}, "ωB97M-V in C-PCM against ωB97M-V": {"on_each_member's_sign": {"agree": 2, "disagree": 0}, "on_each_pair's_order": {"agree": 1, "disagree": 0}, "mean_difference": 3.6, "mean_absolute_difference_as_percent_of_the_mean_size": 3.2, "mean_absolute_difference_in_changes_between_members_as_percent_of_their_mean_size": 36.4}}}, {"quantity": "the free energy of the whole reaction with the neutral reagent, between separate molecules with no explicit water at 25 °C, in kJ/mol", "methods_and_checks": ["Each cluster is a free molecule, whose name gives the bond that breaks after a dash, or as atoms 1 and 2 of its SMILES, and one step's rate isn't a film's etch rate. The functionals' values are def2-TZVPD single points by PySCF 2.15.1, in SMD water unless another continuum is named, on B3LYP-D4's structures, which a learned potential proposed, and with B3LYP-D4's vibrations. Any CCSD(T) is Psi4 1.11's DLPNO, with MP2's correction to the basis limit and ωB97M-V's solvation. The separate reactants are the cluster alone, and the etchant with its waters, each at 1 mol/L but for water, which is pure.", "Against eight measured equilibria, ωB97M-V's net reactions are 28 kJ/mol (109%) too favourable for the four in which HF replaces a borate's OH, and 6 (47%) off on average for the rest."], "members": [{"member": "SiH(SiH₃)₂–H", "ωB97M-V": -57.9, "PBE0-D3(BJ)": -56.0, "r²SCAN-D4": -60.9, "LC-ωPBE-D3(BJ)": -55.1, "CCSD(T)": -57.4, "ωB97M-V in C-PCM": -59.0}, {"member": "GeH(GeH₃)₂–H", "ωB97M-V": -51.0, "PBE0-D3(BJ)": -49.4, "r²SCAN-D4": -53.6, "LC-ωPBE-D3(BJ)": -44.9, "CCSD(T)": -48.8, "ωB97M-V in C-PCM": -46.5}], "agreement": {"margin": 4.0, "all methods": {"on_each_member's_sign": {"agree": 2, "disagree": 0}, "on_each_pair's_order": {"agree": 1, "disagree": 0}}, "PBE0-D3(BJ) against ωB97M-V": {"on_each_member's_sign": {"agree": 2, "disagree": 0}, "on_each_pair's_order": {"agree": 1, "disagree": 0}, "mean_difference": 1.75, "mean_absolute_difference_as_percent_of_the_mean_size": 3.2, "mean_absolute_difference_in_changes_between_members_as_percent_of_their_mean_size": 4.3}, "r²SCAN-D4 against ωB97M-V": {"on_each_member's_sign": {"agree": 2, "disagree": 0}, "on_each_pair's_order": {"agree": 1, "disagree": 0}, "mean_difference": -2.8, "mean_absolute_difference_as_percent_of_the_mean_size": 5.1, "mean_absolute_difference_in_changes_between_members_as_percent_of_their_mean_size": 5.8}, "LC-ωPBE-D3(BJ) against ωB97M-V": {"on_each_member's_sign": {"agree": 2, "disagree": 0}, "on_each_pair's_order": {"agree": 1, "disagree": 0}, "mean_difference": 4.45, "mean_absolute_difference_as_percent_of_the_mean_size": 8.2, "mean_absolute_difference_in_changes_between_members_as_percent_of_their_mean_size": 47.8}, "CCSD(T) against ωB97M-V": {"on_each_member's_sign": {"agree": 2, "disagree": 0}, "on_each_pair's_order": {"agree": 1, "disagree": 0}, "mean_difference": 1.35, "mean_absolute_difference_as_percent_of_the_mean_size": 2.5, "mean_absolute_difference_in_changes_between_members_as_percent_of_their_mean_size": 24.6}, "ωB97M-V in C-PCM against ωB97M-V": {"on_each_member's_sign": {"agree": 2, "disagree": 0}, "on_each_pair's_order": {"agree": 1, "disagree": 0}, "mean_difference": 1.7, "mean_absolute_difference_as_percent_of_the_mean_size": 5.1, "mean_absolute_difference_in_changes_between_members_as_percent_of_their_mean_size": 81.2}}}]}